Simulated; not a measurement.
{"formula": "CsK2Na3Br6", "space_group": "C2/m", "property": "relaxed structure and formation energy", "method": {"name": "r²SCAN+rVV10", "program": "dft"}, "notes": ["A learned potential took the relaxation's first steps, and DFT finished it. No distortion of lower symmetry was looked for, except any that an order of spins or orbitals brings, so the crystal may be unstable against one.", "The hull is built from a list of measured and predicted phases of these elements, in the same method. Most of those were relaxed by a learned potential and then loosely by DFT, which in a few left the potential's cell as it was.", "A label such as Na1 counts that element's sites, in the structure's order.", "The formation energy is relative to bcc Cs, bcc K, bcc Na and solid Br₂.", "Our list of phases has no other structure of this formula, so none was compared.", "The gap of a halide in r²SCAN+rVV10 is typically 25 to 35% too narrow, by our tests."], "structure": {"cell": {"a": 19.7, "b": 4.42, "c": 9.118, "beta": 104.96}, "sites": [["Cs", "2a", 0, 0, 0], ["K", "4i", 0.3326, 0, 0.6652], ["Na", "2c", 0, 0, 0.5], ["Na", "4i", 0.3333, 0, 0.1728], ["Br", "4i", 0.1619, 0, 0.5949], ["Br", "4i", 0.1794, 0, 0.0732], ["Br", "4i", 0.493, 0, 0.2853]], "relaxed_in": "r²SCAN+rVV10", "before_relaxation": {"source": "a calculated one from the Alexandria database", "space_group": "C2/m", "cell": {"a": 20.102, "b": 4.548, "c": 9.258, "beta": 104.25}, "sites": [["Cs", "2a", 0, 0, 0], ["K", "4i", 0.3315, 0, 0.6636], ["Na", "2c", 0, 0, 0.5], ["Na", "4i", 0.3321, 0, 0.1755], ["Br", "4i", 0.1621, 0, 0.5943], ["Br", "4i", 0.1785, 0, 0.0732], ["Br", "4i", 0.4935, 0, 0.2841]]}}, "values": {"formation_energy_eV_per_atom": -1.86, "energy_above_hull_meV_per_atom": 43, "cohesive_energy_eV_per_atom": 3.1, "band_gap_eV": 4.75, "gap_is_direct": true, "least_direct_gap_eV": 4.75, "density_g_per_cm3": 3.29, "volume_Å3_per_atom": 31.96, "magnetic_order": "none", "dimensions_of_bonding": 3, "is_polar": false, "nearest_neighbours_Å": {"Na–Br": 2.93, "K–Br": 3.26, "Cs–Br": 3.42}, "neighbours": {"Cs": "6 Br (2 at 3.42 and 4 at 3.44 Å) [CsBr₆ octahedron, angles 80 to 100°]", "K": "6 Br (3 at 3.26, 2 at 3.30 and 1 at 3.35 Å) [KBr₆ octahedron, angles 83 to 100°]", "Na1": "6 Br (4 at 2.93 and 2 at 3.08 Å) [NaBr₆ octahedron, angles 82 to 98°]", "Na2": "6 Br (1 at 2.93, 3 at 3.05 and 2 at 3.11 Å) [NaBr₆ octahedron, angles 84 to 97°]", "Br1": "3 Na (2 at 3.05 and 1 at 3.08 Å) and 3 K at 3.26 Å", "Br2": "3 Na (1 at 2.93 and 2 at 3.11 Å), 2 K at 3.30 Å and 1 Cs at 3.42 Å", "Br3": "3 Na (2 at 2.93 and 1 at 3.05 Å), 1 K at 3.35 Å and 2 Cs at 3.44 Å"}, "lowest_mixture_of_other_formulas": [{"formula": "NaBr", "space_group": "Fm-3m", "share_of_atoms": 0.5, "formation_energy_eV_per_atom": -1.8, "structure_is_from": "the Materials Project"}, {"formula": "KBr", "space_group": "Fm-3m", "share_of_atoms": 0.333, "formation_energy_eV_per_atom": -1.979, "structure_is_from": "the Materials Project"}, {"formula": "CsBr", "space_group": "Pm-3m", "share_of_atoms": 0.167, "formation_energy_eV_per_atom": -2.06, "structure_is_from": "the Materials Project"}], "energy_above_that_mixture_meV_per_atom": 43}, "notes_on_the_results": {"notes": ["Through its 6 Br, each Na shares edges with 6 Na. That count leaves out Cs and K.", "No moments survive from a start with parallel spins.", "The band gap is direct, at Γ."], "on_the_method": {"known_error": "On compounds with a large volume per atom in our tests, it missed measured formation enthalpies by 0.06 eV per atom and volumes by 1.7% on average. Its competing phases and elements may have used any of our builds. Put on one zero, their energies agreed within 0.13 meV per atom in nine of ten, but about one magnetic run in fifty ended in another state."}}, "run_times": {"relaxation_and_ground_state": ["The learned potential PET-MAD, first guess at the structure, which DFT may not use (12 atoms): 15 s on 4 vCPUs (AMD EPYC).", "r²SCAN+rVV10 single point (12 atoms, 24 k-points, spin-polarised): 9 s on 4 vCPUs (Intel Xeon).", "r²SCAN+rVV10 single point (12 atoms, 108 k-points): 7 s on 16 vCPUs (AMD EPYC).", "r²SCAN+rVV10 relaxation (12 atoms, 24 k-points, 5 steps): 7 s on 16 vCPUs (Intel Xeon).", "r²SCAN+rVV10 single point with band energies (12 atoms, 24 k-points, bands at 64 k-points): 6 s on 16 vCPUs (Intel Xeon).", "r²SCAN+rVV10 single point with band energies (12 atoms, 24 k-points, bands at 13 k-points): 7 s on 4 vCPUs (Intel Xeon).", "Together these used 7.4 vCPU-minutes."]}}